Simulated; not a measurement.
{"formula": "KTaO3", "space_group": "Pm-3m", "property": "the elastic constants, and the bulk, shear and Young's moduli", "method": {"name": "small strains, starting from the crystal as relaxed in MS2", "program": "VASP 6.6.1", "run_in": "MS2", "as_run": ["VASP strained the relaxed crystal, in MS2."], "in_general": "The cell is strained slightly along each independent direction, its atoms are relaxed, and the elastic constants are read from the stresses, in the ground state's own method and magnetic order. The moduli are Hill's means for a dense polycrystal at 0 K. They say how a perfect crystal gives at first, and nothing of when it yields or breaks. Our DFT code, VASP or ABINIT gives the forces and stresses, and our own scripts fit the constants to them. Outside our DFT code they also relax the atoms, and they correct VASP's stress for its cutoff."}, "notes": ["VASP strained the relaxed crystal, in MS2."], "values": {"bulk_modulus_in_GPa": 209, "shear_modulus_in_GPa": 134, "Young's_modulus_in_GPa": 330}, "structure": {"cell": {"a": 3.986}, "sites": [["K", "1a", 0, 0, 0], ["Ta", "1b", 0.5, 0.5, 0.5], ["O", "3c", 0, 0.5, 0.5]], "relaxed_in": "MS2", "starting_structure": "a measured one from the Crystallography Open Database"}, "notes_on_the_results": {"notes": ["Elastic constants in GPa (atoms relaxed under strains of about 1%): C₁₁ = 463, C₁₂ = 81.7, C₄₄ = 105.", "A polycrystal, by Hill's mean: bulk modulus 209 GPa, shear modulus 134 GPa, Young's modulus 330 GPa, Poisson's ratio 0.24."]}, "run_times": {"this_calculation": ["The learned potential PET-OMat, finite-difference Hessian to precondition DFT's relaxation, 2 runs (5 atoms): 1 s each on 4 vCPUs (AMD EPYC).", "VASP, MS2 relaxation in a fixed cell for the elastic constants, 2 runs (5 atoms, 250 k-points, 1 step): 44 to 53 s each on 4 vCPUs (Intel Xeon).", "Together these used 6.6 vCPU-minutes."]}}